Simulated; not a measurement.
{"formula": "TaRh2Pt6", "space_group": "P4_2/mnm", "property": "orbital make-up of the electronic states", "method": {"name": "r²SCAN, with Löwdin's projections of the states", "program": "our DFT code", "known_error": "In our tests on 61 crystals, our DFT code and VASP agreed within 0.05 eV on a centre and 1 point on a share nine times in ten, but another choice of orbitals often changes a share by 10 to 60% of itself, and typically moves a centre by 0.1 eV, or by 0.3 for an early metal's d and 0.7 for a metal's p."}, "notes": ["Our DFT code projects the states on free atoms' orbitals, made orthogonal by Löwdin's method, and our own script averages over energy, so counts and shares are approximate.", "A shell's centre is the mean energy of the middle 80% of its filled states, over all its element's atoms, and its marks are the means around their 10% and 90% points. Its count includes its share of the bonds, so a formally empty shell has one too.", "Energies are from the Fermi level, and states are counted down to −12 eV, or −17 for Ta 5d. A shell may have gaps between its marks, so its centre is a mean and needn't be a level. Weight in a distant band can pull a mark far out, and the centre too.", "Densities of states are of both spins, and are converged to about 5%, except beside narrow peaks and in dips. Those at the Fermi level are averaged over about 0.1 eV, so beside a steep edge they take in its tail.", "The rest of the states lies in shells that aren't named, such as most elements' outer s, or in no orbital, as between the atoms. Most metals' empty p shells aren't projected on, so their neighbours' counts and shares take in part of that weight.", "These states are calculated without spin–orbit coupling, which would split Pt 5d and Ta 5d."], "structure": {"cell": {"a": 8.334, "c": 3.904}, "sites": [["Ta", "2a", 0, 0, 0], ["Rh", "4f", 0.339, 0.339, 0], ["Pt", "4g", 0.3378, 0.6622, 0], ["Pt", "8i", 0.0001, 0.6713, 0]], "relaxed_in": "r²SCAN", "starting_structure": "a calculated one from the Alexandria database"}, "values": {"filled_shells": {"Ta 5d": {"electrons_per_atom": 3.7, "centre_eV": -3.87, "lower_mark_eV": -6.4, "upper_mark_eV": -1.2}, "Rh 4d": {"electrons_per_atom": 8.2, "centre_eV": -2.76, "lower_mark_eV": -5.8, "upper_mark_eV": -0.6}, "Pt 5d": {"electrons_per_atom": 8.9, "centre_eV": -3.73, "lower_mark_eV": -6.2, "upper_mark_eV": -1.1}}, "states_at_the_fermi_level_per_eV_per_atom": 0.94, "mean_states_per_eV_per_atom_in_ranges_from_the_fermi_level": {"−1.5 to 0 eV": 1.04, "−0.3 to 0 eV": 0.83, "0 to 0.3 eV": 0.93, "0 to 1.5 eV": 0.5}, "shares_at_the_fermi_level_percent": {"Pt 5d": 59, "Rh 4d": 32, "Ta 5d": 2, "the rest": 7}, "states_at_the_fermi_level_per_eV_per_atom_of_its_element": {"Ta 5d": 0.19, "Rh 4d": 1.37, "Pt 5d": 0.83}}, "ground_state": {"method": "r²SCAN", "program": "our DFT code", "energy_above_hull_meV_per_atom": 0, "magnetic_order": "none"}, "notes_on_the_results": {"notes": ["Within 1.5 eV of the Fermi level the density of states, per eV and atom and averaged over about 0.1 eV, is highest (1.36) at −1.00 eV. Within 1.5 eV of the Fermi level it is lowest (0.24) at +1.20 eV."]}, "run_times": {"this_property": ["Our DFT code, r²SCAN single point with density of states (18 atoms, 225 k-points, 1,088-point k-mesh for the density of states): 42 s on 16 vCPUs (AMD EPYC)."]}}